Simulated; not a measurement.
{"formula": "SrAuF6", "space_group": "P-1", "property": "band gap and magnetic moments under pressure", "method": {"name": "r²SCAN, from cells of slightly less and more volume with the shape and atoms relaxed, at 0 K", "program": "dft", "known_error": "In our tests of r²SCAN on nine mostly stiff crystals without moments, the gap's dE/d ln V was on average 1.0 eV from the measured one and its dE/dP 7 meV per GPa, though a soft crystal's error per GPa can be many times that, and those tests say nothing of a magnet's slopes."}, "notes": ["The slopes leave out spin–orbit coupling, which can change them.", "The remaining notes are on the crystal's structure and ground state.", "r²SCAN can choose the wrong magnetic order, or give one to a crystal that really has none."], "caution": "Some of these results are doubtful; see the notes after them.", "values": {"gap_slope_with_pressure_meV_per_GPa": 6.1, "gap_slope_with_log_volume_eV": -0.27, "least_direct_gap_slope_with_log_volume_eV": 0.0, "log_moment_slope_with_log_volume": -0.08, "hydrostatic_bulk_modulus_GPa": 43.7}, "structure": {"cell": {"a": 4.472, "b": 4.907, "c": 6.113, "alpha": 99.79, "beta": 126.64, "gamma": 83.08}, "sites": [["Sr", "1a", 0, 0, 0], ["Au", "1g", 0, 0.5, 0.5], ["F", "2i", 0.1182, 0.5643, 0.2559], ["F", "2i", 0.2822, 0.1548, 0.5415], ["F", "2i", 0.4178, 0.7561, 0.8646]], "relaxed_in": "r²SCAN", "starting_structure": "a calculated one from the Open Quantum Materials Database"}, "ground_state": {"method": "r²SCAN", "program": "dft", "energy_above_hull_meV_per_atom": 26, "band_gap_eV": 1.21, "band_gap_with_spin_orbit_eV": 1.15, "magnetic_order": "antiferromagnetic"}, "notes_on_the_results": {"notes": ["With 2% less and more volume (steps of 0.02 in ln V), and the shape and atoms relaxed, in the same magnetic order, the pressure changes by +0.97 and −0.78 GPa, which is a bulk modulus of 43.7 GPa. Each 1% of volume changes a by 0.18%, b by 0.33% and c by 0.18%, and the angles too.", "The r²SCAN gap changes by +5 meV when squeezed and by −6 meV when stretched, so dE/d ln V is −0.27 eV and dE/dP is 6.1 meV per GPa.", "The least direct gap changes by 0 meV when squeezed and by 0 meV when stretched, so its dE/d ln V is 0.00 eV and its dE/dP is −0.1 meV per GPa.", "The integral of the spin density's size, which is 0.13 μB per atom, changes by +0.15% when squeezed and by −0.17% when stretched, so d ln m/d ln V is −0.08.", "A slope of under 1 eV in the volume is within the method's error, so even its sign is unsure.", "The remaining notes are on the crystal's structure and ground state.", "The crystal's relaxation moved far from the starting structure.", "Without a U, the gap in r²SCAN of a compound with moments on an open d shell can be several times too narrow."]}, "run_times": {"this_property": ["r²SCAN relaxation in a fixed cell, 11 runs (16 atoms, 210 k-points, spin-polarised): from 26 s (2 steps) to 50 s (5 steps) on 16 vCPUs (AMD EPYC), summing to 6.8 min.", "r²SCAN single point with band energies, 3 runs (16 atoms, 210 k-points, spin-polarised): from 21 s (bands at 56 k-points) to 26 s (bands at 85 k-points) on 16 vCPUs (AMD EPYC), summing to 72 s.", "Together these used 2.1 vCPU-hours."]}}